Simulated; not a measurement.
{"material": "amorphous SiO₂/largely crystalline HfO₂ with an oxide layer of 50% Dy and 50% Y", "family": "dipole layers between amorphous silica and largely crystalline hafnia", "design": {"dopant": "Dy", "codopant": "Y", "share": 50}, "added_cations_1e14_per_cm2": {"Dy": 3.63, "Y": 3.63}, "method": "Learned potentials made this structure. NEP89 quenched the two films, and PET-MAD relaxed them, and then, with every mass set to 25 u, melted the middle of the stack at 5000 K, held it at 3200 K for 4.5 ps, cooled it to 1400 K in 9 ps and then to 100 K, and relaxed it. r²SCAN in our DFT code at 500 eV (PAW, Γ point, dipole correction) then relaxed it for up to 12 steps, towards 0.12 eV/Å. Atoms tagged 0 stayed where the potentials put them, and those tagged 2 moved as one body. The undoped stacks' and crystalline oxides' values were calculated beforehand in our DFT code, with the same PAW files. A threshold shift is the vacuum step of a blank, which is the same stack with a layer of HfO₂, less this stack's. The learned potential is poor for open 4f shells, so it melted Y in place of Dy, and only the DFT relaxation tells the two apart. There Dy is trivalent, with its 4f electrons held in the core, so their levels are left out of the gap.", "check_against_measurements": "This method missed its check: for six elements, differences between mean shifts were 0.32 V off, where 0.25 was allowed and predicting no change gives 0.44. That supports a large change's direction, and not its size. The other quantities are unchecked. Measured with Dy alone, in other stacks: about −0.25 V from a 1 nm cap, of which an unknown share reached the interface (Van Elshocht et al., Journal of Vacuum Science and Technology B 27, 209, 2009). Measured with Y alone, in other stacks: −0.14 V for 0.1 nm of its oxide, and −0.22 V for 0.7 nm (Zheng et al., IEEE Transactions on Electron Devices, 2022).", "limits": "There is no silicon channel, gate metal or fixed charge, and the layer was put at the interface by hand. The potentials have no explicit long-range electrostatics. PET-MAD's energies favour large dipoles more than r²SCAN's do, so it probably exaggerates differences between layers. The slab's free faces can set its gap. The melt's height is fixed by an assumed volume for each oxide, which the added thickness mostly repeats.", "note": "This is one small glass. Its step scatters from glass to glass by 0.6 to 1.2 V, depending on the layer, so only the mean of many is a prediction. A state's shares are as our DFT code divides it among the atoms, and another division would give other shares.", "caution": "Some of these results are doubtful; see the notes after them.", "zero_of_the_shifts": "The blank only adds HfO₂ to HfO₂, which should shift nothing, yet its vacuum step lies 0.26 ± 0.05 V from that of the stack with no layer, for an unknown cause. So the zero of these shifts is unsure by about that much, and those from the blank were mostly more negative than the measured ones.", "threshold_shift_of_all_cells_V": {"mean": -0.301, "standard_error": 0.07, "cells": 128, "mean_from_the_stack_with_no_layer": -0.036}, "r2SCAN": {"vacuum_step_hafnia_less_silica_eV": -0.873, "slab_gap_eV": 4.03, "highest_filled_state_shares": {"Si": 0.01, "O": 0.95, "Hf": 0.0, "Y": 0.02, "Dy": 0.02}, "lowest_empty_state_shares": {"Si": 0.0, "O": 0.42, "Hf": 0.58, "Y": 0.0, "Dy": 0.0}, "threshold_shift_V": -0.601, "largest_force_left_eV_per_angstrom": 0.111, "dopants": {"Dy": {"effective_coordination_number": 5.34, "oxygen_bond_angstrom": 2.265, "share_of_its_oxygens_on_Si": 0.43, "share_of_its_oxygens_on_Hf": 0.57}, "Y": {"effective_coordination_number": 4.56, "oxygen_bond_angstrom": 2.219, "share_of_its_oxygens_on_Si": 0.44, "share_of_its_oxygens_on_Hf": 0.44}}, "Si_O_Si_bridges": 41, "oxygens_on_one_Si": 14, "O_O_bonds": 0}, "structure_from_the_learned_potentials": {"cell_angstrom": [10.5, 10.5, 29.0], "elements": "Si Si O O O O O Si O O Si O O O Si O O O Si O O Si Si O O O O Si O O O O Si O Si O Si O Si O O O O O Si O Si Si Si O O Si Si O O O O O O Si O O O O O Si O Si Si O Si O O O O Hf O Hf Hf Hf O O O O O O Hf Hf Hf O O O Hf Hf Hf O O O O O Hf O O O O Hf Hf O O Hf O Hf O O O Hf Hf O O O Hf Hf O O Hf O Hf Hf O Hf O Hf O O O O O O O O O O O O O Y O O O Dy O O Dy Y Y O O O Y O Dy O O Dy", "tags": "00011101010000001100100100011011000111101101111110000000010110110001011022212212211211211212211211212222111122221212121212111122212211111111222211111111111111111111", "positions_angstrom": [[7.484, 8.54, 6.12], [7.099, 0.85, 6.109], [1.597, 6.34, 5.778], [8.426, 8.826, 11.052], [8.985, 2.916, 13.863], [8.607, 0.776, 11.472], [4.735, 9.194, 8.787], [0.583, 6.73, 12.096], [6.748, 2.186, 5.242], [0.516, 10.254, 11.007], [2.865, 2.581, 6.245], [6.34, 3.605, 7.353], [8.898, 7.745, 6.167], [1.711, 3.65, 5.809], [1.023, 4.974, 6.42], [5.766, 0.5, 7.009], [1.154, 5.657, 15.588], [9.275, 3.719, 16.583], [5.43, 6.338, 5.884], [4.28, 2.982, 5.605], [6.134, 7.936, 10.677], [6.027, 9.98, 8.259], [9.657, 0.68, 7.939], [10.194, 2.879, 11.513], [5.428, 6.012, 7.499], [2.886, 7.628, 7.735], [1.308, 4.886, 8.022], [5.279, 4.011, 10.757], [1.06, 6.527, 10.468], [9.919, 5.189, 6.228], [6.659, 10.44, 9.685], [9.644, 6.062, 12.232], [6.574, 5.019, 8.136], [10.076, 2.051, 8.733], [5.82, 3.424, 5.812], [1.686, 3.197, 9.963], [6.805, 9.383, 10.961], [4.189, 5.093, 11.152], [1.871, 5.087, 14.231], [6.456, 7.503, 5.454], [2.805, 0.937, 10.156], [9.937, 4.604, 9.628], [7.07, 8.876, 7.668], [1.856, 6.066, 12.909], [10.5, 2.689, 13.115], [6.449, 4.84, 9.74], [8.338, 3.651, 15.222], [2.142, 10.215, 10.981], [9.411, 10.152, 10.694], [3.097, 2.569, 7.845], [2.08, 8.963, 5.649], [1.762, 10.338, 6.479], [2.645, 7.499, 6.13], [8.332, 1.097, 7.129], [2.472, 10.2, 7.923], [7.482, 9.965, 5.309], [10.321, 6.966, 8.179], [2.653, 8.827, 10.2], [4.007, 6.961, 5.441], [0.495, 5.786, 9.143], [2.692, 10.099, 12.481], [2.395, 1.121, 5.724], [9.417, 10.071, 9.06], [4.474, 2.885, 9.901], [0.201, 0.15, 6.809], [9.241, 6.435, 7.057], [7.943, 5.784, 7.749], [0.062, 3.096, 9.947], [3.154, 8.936, 8.657], [0.551, 8.236, 12.69], [3.006, 2.403, 9.458], [5.884, 4.93, 5.156], [5.608, 4.122, 21.827], [5.611, 7.623, 21.821], [8.136, 0.629, 22.021], [0.603, 7.583, 19.348], [8.133, 7.627, 22.018], [4.352, 0.623, 23.405], [5.607, 0.74, 19.631], [9.602, 4.125, 23.416], [2.882, 7.62, 22.012], [2.404, 9.505, 15.134], [1.744, 5.941, 20.261], [0.361, 0.636, 21.823], [10.044, 9.417, 19.512], [7.831, 7.163, 17.282], [4.353, 4.121, 23.41], [5.629, 4.076, 19.782], [10.317, 10.006, 17.213], [5.642, 2.375, 23.784], [0.148, 8.05, 17.408], [0.358, 4.123, 21.833], [9.602, 7.626, 23.405], [8.012, 2.714, 17.951], [0.48, 4.093, 19.645], [3.202, 2.369, 23.839], [5.064, 6.155, 16.681], [9.466, 2.743, 19.435], [0.394, 9.378, 23.767], [8.909, 0.745, 17.977], [1.77, 9.374, 22.3], [0.36, 7.622, 21.823], [2.886, 0.626, 22.014], [3.203, 9.371, 23.825], [6.777, 4.294, 18.12], [9.041, 0.483, 19.995], [2.709, 1.955, 18.549], [4.373, 2.471, 19.735], [8.452, 5.881, 23.838], [9.605, 0.627, 23.408], [5.613, 0.633, 21.825], [1.766, 2.373, 22.313], [5.005, 8.103, 18.806], [5.642, 9.374, 23.772], [1.541, 0.421, 17.617], [7.018, 5.875, 22.31], [0.924, 9.813, 13.886], [8.134, 4.126, 22.03], [3.914, 0.232, 18.728], [3.204, 5.876, 23.836], [6.287, 6.583, 18.219], [7.021, 9.378, 22.308], [1.637, 2.408, 20.223], [7.248, 9.992, 20.089], [5.325, 1.627, 16.138], [6.982, 2.333, 20.176], [4.351, 7.62, 23.4], [1.766, 5.87, 22.312], [8.455, 9.376, 23.836], [3.568, 7.245, 19.857], [0.392, 5.878, 23.784], [7.018, 2.377, 22.315], [2.136, 8.78, 20.061], [6.239, 3.287, 11.8], [2.487, 7.194, 18.118], [3.846, 2.704, 16.932], [1.693, 3.766, 18.096], [6.302, 6.076, 12.551], [6.387, 1.396, 17.889], [10.025, 9.873, 15.304], [8.454, 2.376, 23.844], [5.642, 5.874, 23.777], [0.394, 2.373, 23.787], [2.882, 4.122, 22.027], [4.609, 7.705, 13.815], [5.576, 5.868, 14.585], [6.71, 5.836, 20.187], [3.43, 4.896, 14.705], [6.173, 10.073, 12.278], [9.595, 6.12, 16.651], [7.22, 2.58, 15.772], [4.255, 5.399, 19.161], [7.79, 6.364, 11.215], [4.403, 7.074, 11.769], [7.061, 1.633, 12.761], [10.12, 5.775, 18.8], [5.343, 1.426, 14.155], [0.531, 1.229, 13.447], [3.222, 9.257, 17.254], [4.836, 10.212, 16.119], [4.399, 9.862, 13.951], [1.034, 3.766, 13.728], [7.815, 5.144, 15.0], [3.055, 5.162, 17.0]]}, "structure_after_r2SCAN": {"cell_angstrom": [10.5, 10.5, 29.0], "elements": "Si Si O O O O O Si O O Si O O O Si O O O Si O O Si Si O O O O Si O O O O Si O Si O Si O Si O O O O O Si O Si Si Si O O Si Si O O O O O O Si O O O O O Si O Si Si O Si O O O O Hf O Hf Hf Hf O O O O O O Hf Hf Hf O O O Hf Hf Hf O O O O O Hf O O O O Hf Hf O O Hf O Hf O O O Hf Hf O O O Hf Hf O O Hf O Hf Hf O Hf O Hf O O O O O O O O O O O O O Y O O O Dy O O Dy Y Y O O O Y O Dy O O Dy", "tags": "00011101010000001100100100011011000111101101111110000000010110110001011022212212211211211212211211212222111122221212121212111122212211111111222211111111111111111111", "positions_angstrom": [[7.484, 8.54, 6.12], [7.099, 0.85, 6.109], [1.597, 6.34, 5.778], [8.498, 8.749, 10.991], [9.07, 2.812, 13.767], [8.638, 0.683, 11.47], [4.735, 9.194, 8.787], [0.647, 6.675, 12.047], [6.748, 2.186, 5.242], [0.558, 10.222, 10.952], [2.865, 2.581, 6.245], [6.34, 3.605, 7.353], [8.898, 7.745, 6.167], [1.711, 3.65, 5.809], [1.023, 4.974, 6.42], [5.766, 0.5, 7.009], [1.255, 5.489, 15.476], [9.317, 3.533, 16.456], [5.43, 6.338, 5.884], [4.28, 2.982, 5.605], [6.226, 7.871, 10.551], [6.027, 9.98, 8.259], [9.657, 0.68, 7.939], [10.211, 2.789, 11.452], [5.428, 6.012, 7.499], [2.886, 7.628, 7.735], [1.308, 4.886, 8.022], [5.336, 3.944, 10.761], [1.118, 6.505, 10.425], [9.919, 5.189, 6.228], [6.685, 10.419, 9.678], [9.712, 6.004, 12.18], [6.574, 5.019, 8.136], [10.076, 2.051, 8.733], [5.82, 3.424, 5.812], [1.716, 3.202, 9.946], [6.876, 9.309, 10.908], [4.221, 4.985, 11.2], [1.967, 4.968, 14.103], [6.456, 7.503, 5.454], [2.833, 0.931, 10.145], [9.946, 4.599, 9.627], [7.07, 8.876, 7.668], [1.923, 6.012, 12.838], [10.568, 2.593, 13.034], [6.464, 4.811, 9.732], [8.38, 3.509, 15.104], [2.177, 10.2, 10.958], [9.459, 10.094, 10.669], [3.097, 2.569, 7.845], [2.08, 8.963, 5.649], [1.762, 10.338, 6.479], [2.645, 7.499, 6.13], [8.332, 1.097, 7.129], [2.472, 10.2, 7.923], [7.482, 9.965, 5.309], [10.321, 6.966, 8.179], [2.667, 8.804, 10.189], [4.007, 6.961, 5.441], [0.5, 5.779, 9.131], [2.738, 10.067, 12.444], [2.395, 1.121, 5.724], [9.43, 10.05, 9.035], [4.521, 2.854, 9.867], [0.201, 0.15, 6.809], [9.241, 6.435, 7.057], [7.943, 5.784, 7.749], [0.092, 3.086, 9.922], [3.154, 8.936, 8.657], [0.601, 8.185, 12.608], [3.035, 2.398, 9.456], [5.884, 4.93, 5.156], [5.67, 3.874, 21.638], [5.672, 7.375, 21.631], [8.197, 0.381, 21.832], [0.676, 7.347, 19.164], [8.194, 7.379, 21.829], [4.413, 0.374, 23.215], [5.684, 0.502, 19.434], [9.663, 3.877, 23.227], [2.943, 7.372, 21.822], [2.456, 9.322, 15.031], [1.806, 5.689, 20.077], [0.423, 0.388, 21.633], [10.108, 9.182, 19.334], [7.923, 6.982, 17.165], [4.415, 3.873, 23.22], [5.684, 3.837, 19.598], [10.378, 9.792, 17.085], [5.703, 2.127, 23.595], [0.243, 7.836, 17.228], [0.419, 3.875, 21.644], [9.663, 7.378, 23.216], [8.095, 2.503, 17.818], [0.561, 3.88, 19.465], [3.264, 2.12, 23.649], [5.15, 5.957, 16.523], [9.533, 2.544, 19.281], [0.455, 9.129, 23.578], [8.984, 0.546, 17.832], [1.832, 9.125, 22.11], [0.421, 7.374, 21.633], [2.947, 0.378, 21.824], [3.264, 9.123, 23.636], [6.828, 4.073, 17.942], [9.108, 0.246, 19.831], [2.77, 1.735, 18.382], [4.444, 2.23, 19.558], [8.514, 5.633, 23.648], [9.667, 0.379, 23.218], [5.674, 0.385, 21.636], [1.828, 2.125, 22.123], [5.075, 7.872, 18.658], [5.703, 9.126, 23.582], [1.6, 0.205, 17.463], [7.079, 5.627, 22.12], [0.984, 9.726, 13.817], [8.195, 3.878, 21.841], [3.982, 0.009, 18.561], [3.265, 5.628, 23.646], [6.377, 6.363, 18.064], [7.082, 9.129, 22.119], [1.693, 2.17, 20.038], [7.32, 9.749, 19.9], [5.368, 1.46, 15.996], [7.058, 2.098, 19.982], [4.412, 7.372, 23.21], [1.827, 5.622, 22.123], [8.516, 9.128, 23.647], [3.641, 6.996, 19.69], [0.454, 5.63, 23.594], [7.079, 2.129, 22.125], [2.206, 8.544, 19.875], [6.298, 3.191, 11.778], [2.566, 6.951, 17.954], [3.912, 2.54, 16.788], [1.762, 3.544, 17.926], [6.402, 5.992, 12.411], [6.473, 1.184, 17.702], [10.047, 9.733, 15.182], [8.516, 2.127, 23.654], [5.703, 5.626, 23.587], [0.455, 2.124, 23.597], [2.944, 3.874, 21.838], [4.67, 7.55, 13.693], [5.643, 5.709, 14.433], [6.785, 5.593, 20.009], [3.521, 4.737, 14.55], [6.241, 9.928, 12.253], [9.674, 5.933, 16.495], [7.243, 2.419, 15.542], [4.322, 5.164, 18.988], [7.897, 6.318, 11.101], [4.507, 6.996, 11.653], [7.092, 1.523, 12.761], [10.184, 5.554, 18.618], [5.312, 1.284, 14.022], [0.605, 1.143, 13.388], [3.28, 9.031, 17.122], [4.884, 10.044, 15.986], [4.442, 9.708, 13.861], [1.134, 3.67, 13.569], [7.879, 5.008, 14.894], [3.138, 4.947, 16.852]]}, "notes_on_the_results": {"known_limit": "Where our DFT code holds a lanthanide's 4f shell in the core, it uses pslibrary's PAW files with an added f projector. That projector was set by agreement with VASP, so a repeat in VASP isn't wholly independent. "}, "run_times": ["melt and quench of 2 cells with the learned potential PET-MAD, 64 runs (164 atoms): 2,441 to 5,552 s each on 4 vCPUs (AMD EPYC, Intel Xeon).", "r²SCAN relaxation in our DFT code, 128 runs (164 atoms): 108 to 2,228 s each on 16 vCPUs (AMD EPYC, Intel Xeon).", "HSE06 single point in our DFT code, 4 runs (164 atoms): 458 to 1,429 s each on 16 vCPUs (AMD EPYC, Intel Xeon)."]}